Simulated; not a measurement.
{"formula": "MgCr2O4", "space_group": "Cmcm", "property": "electronic permittivity and Born charges", "method": {"name": "HSE06 perturbation theory, with the ions held, on the structure from r²SCAN+U (U = 1 eV on Cr), in its magnetic order and averaged over that order's domains", "program": "dft", "known_error": "In our tests of HSE06 on 15 magnetic insulators, beside four in which it gave no value or didn't finish, the electronic permittivity was typically 6% from the measured one, and no crystal's mean error was much over 10%, except in two compounds of Eu, whose values were 20 and 51% too high."}, "notes": ["The indices and the reflectance, at normal incidence, hold well below the gap and above the vibrations, and the polarisability is by Clausius and Mossotti's relation. A single permittivity is a mean over directions, and the single index and the reflectance follow from the mean electronic permittivity. The principal indices are listed lowest first, and the birefringence is their spread.", "Tensors have x along a and y in the plane of a and b, and a Born tensor is that of the atom at its site's listed position, with a row for each direction of the field. An element's sites are numbered in the structure's order.", "The structure's stability wasn't tested in HSE06.", "The remaining notes are on the crystal's structure and ground state.", "A real form can lie above another if it is made at high pressure or temperature. DFT can also misrank two forms, as r²SCAN puts rutile above anatase, and hcp Co above bcc.", "In our tests on oxides, the gap in r²SCAN with a U missed measured ones by 0.5 eV on average, and was about as often too wide as too narrow.", "r²SCAN+U can choose the wrong magnetic order, or give one to a crystal that really has none."], "caution": "The crystal's structure or ground state is in some doubt; see the notes after the results.", "values": {"electronic_permittivity": 4.6, "refractive_index": 2.15, "principal_refractive_indices": [2.125, 2.13, 2.181], "birefringence": 0.056, "reflectance_below_the_gap": 0.133, "electronic_polarisability_Å3_per_formula_unit": 8.54, "electronic_permittivity_tensor": [[4.76, 0, 0], [0, 4.54, 0], [0, 0, 4.52]], "born_charges_e": [{"site": "Mg", "mean": 2.39, "tensor": [[2.17, 0, 0], [0, 2.49, 0], [0, 0, 2.5]]}, {"site": "Cr", "mean": 3.19, "tensor": [[3.46, 0, 0], [0, 3.13, 0.27], [0, 0.54, 2.98]]}, {"site": "O1", "mean": -2.41, "tensor": [[-3.08, 0, 0], [0, -2.67, 0.83], [0, 0.68, -1.49]]}, {"site": "O2", "mean": -2.12, "tensor": [[-1.35, 0, 0], [0, -1.84, 0], [0, 0, -3.18]]}, {"site": "O3", "mean": -2.11, "tensor": [[-2.33, 0, 0], [0, -2.11, 0.09], [0, 0.09, -1.9]]}]}, "measured": ["Measured on MgCr2O4 (picrochromite, cubic, Fd-3m): refractive index 2 (at 589 nm)."], "structure": {"cell": {"a": 2.839, "b": 9.535, "c": 9.691}, "sites": [["Mg", "4c", 0, 0.1121, 0.25], ["Cr", "8f", 0, 0.367, 0.0719], ["O", "4a", 0, 0, 0], ["O", "4c", 0, 0.4617, 0.25], ["O", "8f", 0, 0.2718, 0.6142]], "relaxed_in": "r²SCAN+U (U = 1 eV on Cr)", "starting_structure": "a calculated one from the Materials Project"}, "ground_state": {"method": "r²SCAN+U", "program": "dft", "energy_above_hull_meV_per_atom": 97, "magnetic_order": "antiferromagnetic"}, "notes_on_the_results": {"notes": ["The remaining notes are on the crystal's structure and ground state.", "The crystal lies 97 meV per atom above another structure of this formula, a measured one (COD 1543900) in space group Fd-3m.", "In rougher runs, whose k-points may differ, another magnetic order lies only 1.0 meV per Cr below the one that is given, and has a gap in r²SCAN+U that is about 0.4 eV narrower."]}, "run_times": {"this_property": ["HSE06 single point (28 atoms, 20 k-points, spin-polarised): 35 s on 16 vCPUs (AMD EPYC).", "HSE06 DFPT permittivity and Born charges with their ground state (28 atoms, 20 k-points, further k-points of its own for the field's response, spin-polarised): 5.8 min on 32 vCPUs (AMD EPYC).", "Together these used 3.3 vCPU-hours."]}}